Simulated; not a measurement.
{"formula": "TaCl4", "space_group": "C2/m", "property": "relaxed structure and ground state", "method": {"name": "AM05", "program": "VASP 6.6.1", "in_general": "The crystal is relaxed with density functional theory in VASP, a plane-wave PAW code, using AM05, a GGA functional, with spin. DFT starts from a learned potential's guess (PET-MAD or PET-OMat) where that lies near the starting structure, and from the starting structure too where the guess goes far. A few collinear magnetic orders are tried wherever a moment survives, and the relaxation keeps the starting symmetry unless such an order lowers it. All this is at 0 K, for perfectly ordered crystals, without zero-point energy, spin–orbit coupling, a Hubbard U or long-range dispersion forces. VASP gives the energies, forces and stresses, and our own optimiser moves the atoms and the cell, with the stress corrected for the finite cutoff."}, "caution": "Some of these results are doubtful; see the notes after them.", "values": {"volume_Å3_per_atom": 56.57, "density_g_per_cm3": 1.89, "band_gap_eV": 1.31, "least_direct_gap_eV": 1.35, "magnetic_order": "none"}, "structure": {"cell": {"a": 18.489, "b": 6.762, "c": 11.72, "beta": 129.45}, "sites": [["Ta", "4g", 0, 0.2195, 0], ["Cl", "4i", 0.1332, 0, 0.1205], ["Cl", "4i", 0.385, 0, 0.8959], ["Cl", "8j", 0.0128, 0.2446, 0.2075]], "relaxed_in": "AM05", "starting_structure": "a measured one from the Crystallography Open Database", "before_relaxation": {"space_group": "C2/m", "cell": {"a": 11.898, "b": 6.775, "c": 8.145, "beta": 131.53}, "sites": [["Ta", "4g", 0, 0.2203, 0], ["Cl", "4i", 0.2129, 0, 0.1855], ["Cl", "4i", 0.3129, 0, 0.8363], ["Cl", "8j", 0.023, 0.2438, 0.3017]]}}, "measured": ["The calculation began from the structure of COD 8103875 (Zeitschrift für Kristallographie 211, 818, 1996)."], "notes_on_the_results": {"notes": ["Relaxed TaCl₄: space group C2/m, 10 atoms in the primitive cell, 56.57 Å³ per atom, 1.89 g/cm³", "Neighbours: Ta has 6 Cl (2 at 2.29, 2 at 2.42 and 2 at 2.51 Å) and 1 Ta at 2.97 Å [TaCl₆ octahedron, angles 82 to 104°]. Cl1 has 2 Ta at 2.42 Å (76° apart). Cl2 has 2 Ta at 2.51 Å (98° apart). Cl3 has 1 Ta at 2.29 Å.", "The strongest bonds, judged by their lengths, form chains, and the shortest contact between those is Cl–Cl at 6.51 Å.", "DFT ends in this structure from a learned potential's guess, which lay near the starting structure.", "Elemental Cl couldn't be calculated in AM05, so there is no formation energy.", "Magnetism: no moments survive from a start with parallel spins.", "Band gap (AM05): 1.31 eV, indirect, from the zone-boundary point k = (0.5, 0.5, 0) to Γ. The least direct gap is 1.35 eV, at Γ. Here k is in the reciprocal axes of the conventional cell."], "on_the_method": {"caveats": ["Its layers, chains or molecules are all but unbound in this functional, so its volume probably depends on where the relaxation stopped."]}}, "run_times": {"this_calculation": ["VASP, AM05 single point (10 atoms, 24 k-points, spin-polarised, light settings): 55 s on 16 vCPUs (Intel Xeon).", "The learned potential PET-OMat, finite-difference Hessian to precondition DFT's relaxation, 4 runs (10 atoms): 7 to 8 s each on 4 vCPUs, summing to 30 s.", "VASP, AM05 relaxation, 4 runs (10 atoms): from 8.2 min (24 k-points, 16 steps) to 38 min (16 k-points, 11 steps) on 16 vCPUs, summing to 84 min.", "VASP, AM05 single point with band energies (10 atoms, 24 k-points, bands at 105 k-points): 7.0 min on 16 vCPUs (Intel Xeon).", "Together these used 25 vCPU-hours."]}}